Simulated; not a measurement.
{"formula": "C13H16N6O", "space_group": "P-1", "property": "spin–orbit splittings at the band edges", "method": {"name": "r²SCAN with spin–orbit coupling", "program": "dft", "known_error": "In our tests on 11 semiconductors with no atom heavier than tellurium, r²SCAN's split-off energies were typically 5% under the measured ones (in Carrier and Wei, arXiv:cond-mat/0403409), while its gaps are usually too narrow, and its spin splittings have had only one test against measurement (Sakano et al., arXiv:1205.3005)."}, "notes": ["The bands, and so the gap, were made self-consistent with spin–orbit coupling, with no atom moved.", "The crystal has an inversion, which with time reversal keeps every level twofold, so no band's spins are split.", "Coordinates of k are in the reciprocal axes of the conventional cell.", "The remaining notes are on the crystal's structure and ground state.", "In a crystal of molecules, the gap in r²SCAN+rVV10 was typically 35 to 45% narrower than by G₀W₀ in our tests."], "structure": {"cell": {"a": 5.71, "b": 9.93, "c": 12.116, "alpha": 65.33, "beta": 75.73, "gamma": 85.54}, "sites": [["C", "2i", 0.0007, 0.4597, 0.2446], ["C", "2i", 0.0755, 0.6859, 0.7172], ["C", "2i", 0.1399, 0.2278, 0.4267], ["C", "2i", 0.1463, 0.483, 0.3148], ["C", "2i", 0.1699, 0.9032, 0.845], ["C", "2i", 0.2271, 0.5336, 0.8732], ["C", "2i", 0.2506, 0.8936, 0.9608], ["C", "2i", 0.3213, 0.6501, 0.3767], ["C", "2i", 0.3432, 0.8067, 0.7905], ["C", "2i", 0.364, 0.8097, 0.3465], ["C", "2i", 0.4244, 0.2872, 0.6706], ["C", "2i", 0.4718, 0.8009, 0.9627], ["C", "2i", 0.4779, 0.2453, 0.1288], ["H", "2i", -0.0171, 0.8634, 0.8715], ["H", "2i", 0.0067, 0.7382, 0.0831], ["H", "2i", 0.1537, 0.7071, 0.2268], ["H", "2i", 0.1507, 0.0094, 0.5503], ["H", "2i", 0.1774, 0.0178, 0.7768], ["H", "2i", 0.2677, 0.5739, 0.4742], ["H", "2i", 0.2927, 1.0044, 0.9505], ["H", "2i", 0.318, 0.1385, 0.5638], ["H", "2i", 0.3282, 0.498, 0.9444], ["H", "2i", 0.3162, 0.8911, 0.2626], ["H", "2i", 0.3108, 0.3237, 0.6043], ["H", "2i", 0.3275, 0.8421, 0.424], ["H", "2i", 0.3348, 0.2692, 0.7655], ["H", "2i", 0.3277, 0.313, 0.1468], ["H", "2i", 0.4332, 0.8704, 0.6923], ["H", "2i", 0.4245, 0.2241, 0.9674], ["O", "2i", 0.0693, 0.8336, 0.0744], ["N", "2i", 0.0133, 0.8066, 0.6273], ["N", "2i", 0.0966, 0.4464, 0.8534], ["N", "2i", 0.2061, 0.6196, 0.2973], ["N", "2i", 0.2178, 0.3641, 0.4033], ["N", "2i", 0.2222, 0.6796, 0.7935], ["N", "2i", 0.2303, 0.1127, 0.5123]], "relaxed_in": "r²SCAN+rVV10", "starting_structure": "a measured one from the Crystallography Open Database"}, "values": {"r²SCAN_gap_without_the_coupling_eV": 3.36, "r²SCAN_gap_with_the_coupling_eV": 3.36, "valence_top_at": "Γ", "conduction_bottom_at": "zone-boundary point k = (0.5, 0.5, 0.5)", "valence_spin_splitting_meV": 0, "valence_spin_splitting_coefficient_α_eV_Å": 0, "conduction_spin_splitting_meV": 0, "conduction_spin_splitting_coefficient_α_eV_Å": 0}, "ground_state": {"method": "r²SCAN+rVV10", "program": "dft", "energy_above_hull_meV_per_atom": 197, "magnetic_order": "none"}, "notes_on_the_results": {"notes": ["Without the coupling, the conduction edge at the zone-boundary point k = (0.5, 0.5, 0.5) has three levels within 152 meV. With it, the second pair of levels there lies 151 meV higher than the first, and the third 152 meV higher. The closest fit to one threefold level has a split-off energy of under 1 meV. That doesn't count as a value, since unrelated levels can fit so small an energy by chance.", "Without the coupling, the valence edge isn't a threefold level that lies clear of the other bands, so it gets no split-off energy."]}, "run_times": {"this_property": ["r²SCAN single point, 2 runs (72 atoms): 5 s (16 k-points) and 27 s (72 k-points) on 16 vCPUs.", "r²SCAN single point with band energies, 3 runs (72 atoms, 16 k-points): from 7 s (bands at 15 k-points) to 68 s (bands at 81 k-points) on 16 vCPUs, summing to 97 s.", "r²SCAN+SOC single point with band energies (72 atoms, 16 k-points, with a search for the band edges over many further k-points): 26 s on 16 vCPUs (AMD EPYC).", "Together these used 41 vCPU-minutes."]}}